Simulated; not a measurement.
{"formula": "Sr2CuRhO5", "space_group": "Cmc2_1", "property": "orbital make-up of the electronic states", "method": {"name": "r²SCAN+U (U = 3 eV on Cu), with Löwdin's projections of the states", "program": "our DFT code", "known_error": "In our tests on eleven compounds of Cr to Ni, VASP's U, which acts on other orbitals than our DFT code's, gave the d states 1 to 9 points more of the valence edge, in one made the lowest empty state another band's, and moved the d states' centre up by up to 0.4 eV and the anion's p down by up to 0.6 in the five where those were compared, while another choice of orbitals often changes a share by 10 to 60% of itself."}, "notes": ["Our DFT code projects the states on free atoms' orbitals, made orthogonal by Löwdin's method, and our own script averages over energy, so counts and shares are approximate.", "A shell's centre is the mean energy of the middle 80% of its filled states, over all its element's atoms, and its marks are the means around their 10% and 90% points. Its count includes its share of the bonds, so a formally empty shell has one too.", "What a shell has below the lowest energy that is counted, as in the 2s bands of N, O and F, is left out, so its count can be short.", "Energies are from the valence-band top, and states are counted down to −12 eV. A shell may have gaps between its marks, so its centre is a mean and needn't be a level. Weight in a distant band can pull a mark far out, and the centre too.", "The U lowers the filled states of the shell that it acts on and raises the empty ones, so these figures depend on its size.", "The shares of the highest filled and the lowest empty state are means over any states that are degenerate with them. Those within 0.3 eV can differ, since a flatter band nearby can outweigh that state.", "The rest of the states lies in shells that aren't named, such as most elements' outer s, or in no orbital, as between the atoms. Most metals' empty p shells aren't projected on, so their neighbours' counts and shares take in part of that weight.", "The empty d shell of Sr is projected on for the shares, and not for the counts.", "The d shell of Sr is wide enough to take in part of the neighbours' states, so its weight in the filled states can be too high.", "The remaining notes are on the crystal's structure and ground state.", "r²SCAN+U can choose the wrong magnetic order, or give one to a crystal that really has none.", "Where Cu is beyond divalent, the gap and the moments can be false: r²SCAN with a U gave both to LaCuO₃, whose films are paramagnetic metals (Wang et al., arXiv:2504.07369, 2025)."], "caution": "The crystal's structure or ground state is in some doubt; see the notes after the results.", "values": {"filled_shells": {"Cu 3d": {"electrons_per_atom": 9.2, "centre_eV": -3.69, "lower_mark_eV": -6.0, "upper_mark_eV": -1.4}, "Rh 4d": {"electrons_per_atom": 7.1, "centre_eV": -3.18, "lower_mark_eV": -5.8, "upper_mark_eV": -0.4}, "O 2p": {"electrons_per_atom": 5.1, "centre_eV": -2.89, "lower_mark_eV": -5.6, "upper_mark_eV": -0.9}}, "shares_within_0.3_eV_of_the_valence_band_top_percent": {"O 2p": 51, "Rh 4d": 36, "Cu 3d": 8, "Sr 4d": 2, "the rest": 3}, "shares_within_0.3_eV_of_the_conduction_band_bottom_percent": {"Rh 4d": 51, "O 2p": 41, "Cu 3d": 2, "Sr 4d": 2, "the rest": 3}, "shares_of_the_highest_filled_state_percent": {"O 2p": 59, "Rh 4d": 22, "Cu 3d": 16, "Sr 4d": 2, "the rest": 2}, "shares_of_the_lowest_empty_state_percent": {"Rh 4d": 54, "O 2p": 37, "Sr 4d": 2, "Cu 3d": 2, "the rest": 5}}, "structure": {"cell": {"a": 3.334, "b": 14.555, "c": 9.608}, "sites": [["Sr", "4a", 0, 0.1208, 0], ["Sr", "4a", 0, 0.1236, 0.4014], ["Cu", "4a", 0, 0.4611, 0.2294], ["Rh", "4a", 0, 0.2145, 0.6951], ["O", "4a", 0, 0.0736, 0.6747], ["O", "4a", 0, 0.288, 0.066], ["O", "4a", 0, 0.2916, 0.324], ["O", "4a", 0, 0.349, 0.6982], ["O", "4a", 0, 0.4956, 0.4177]], "relaxed_in": "r²SCAN+U (U = 3 eV on Cu)", "starting_structure": "a calculated one from the Alexandria database"}, "ground_state": {"method": "r²SCAN+U", "program": "our DFT code", "energy_above_hull_meV_per_atom": 95, "magnetic_order": "antiferromagnetic"}, "notes_on_the_results": {"notes": ["The remaining notes are on the crystal's structure and ground state.", "In its magnetic order, a distortion strains the crystal by up to 0.3% and shifts atoms by up to 0.05 Å, which is averaged out in the structure that is given.", "The electrons with a U may settle in several states, and this is the lowest that a search found in this cell.", "The crystal has moments on Rh, which has no U, and in our tests on such compounds so narrow a gap in r²SCAN+U was typically a seventh of HSE06's.", "The ground state leaves out spin–orbit coupling, which is strong on Rh, and can change or remove the moments, and with them the order and any gap."]}, "run_times": {"this_property": ["Our DFT code, r²SCAN+U single point with density of states, 2 runs (36 atoms, 60 k-points, 432-point k-mesh for the density of states, spin-polarised): 9.3 to 10 min each on 16 vCPUs (AMD EPYC).", "Of these, the runs added for the analysis of the shells (methods run: r²SCAN+U) used 2.5 vCPU-hours.", "Of these, the runs added for the analysis of the band edges (methods run: r²SCAN+U) used 2.8 vCPU-hours.", "A calculation may also rest on runs that weren't added for it."]}}